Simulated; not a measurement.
{"formula": "C22H24CuN6O10", "space_group": "P-1", "property": "effective masses", "method": {"name": "r²SCAN+rVV10 without spin–orbit coupling or phonons, as the bare bands' conductivity masses, averaged over each edge's carriers at 300 K", "program": "The DFT code and BoltzTraP2 26.3.1", "known_error": "We have no test on magnets or on bands as narrow as its electrons' and holes', whose masses depend strongly on the functional, and whose real carriers often hop as small polarons."}, "notes": ["A carrier's mass is the harmonic mean over directions.", "The distance to the next band is the least at one k-point, among the states within 0.1 eV of the edge.", "A density-of-states mass is that of one band with both spins which would hold as many carriers.", "The moments are held in their order, which a real crystal may have lost at 300 K. Another order, even of nearly the same energy, can halve or double a heavy mass.", "Values are capped at 50 mₑ. A heavier mass is only rough, and the interpolation's noise can make it far too light.", "Coordinates of k are in the reciprocal axes of the conventional cell.", "The remaining notes are on the crystal's structure and ground state.", "r²SCAN binds monovalent Cu in oxides too weakly against divalent Cu and the metal, by about 0.1 eV for each Cu atom in our test against measurement. So it makes Cu₂O unstable against CuO and Cu, though the real one is stable.", "Without a U, the gap in r²SCAN+rVV10 of a compound with moments on an open d shell can be several times too narrow.", "r²SCAN+rVV10 can choose the wrong magnetic order, or give one to a crystal that really has none."], "caution": "Some of these results are doubtful; see the notes after them.", "structure": {"cell": {"a": 6.942, "b": 8.11, "c": 10.797, "alpha": 90.95, "beta": 94.06, "gamma": 103.02}, "sites": [["N", "2i", 0.0167, 0.3498, 0.2904], ["N", "2i", 0.1834, 0.8667, 0.0694], ["N", "2i", 0.206, 0.5667, 0.3874], ["H", "2i", 0.0364, 0.7723, 0.7483], ["H", "2i", 0.027, 0.634, 1.0034], ["H", "2i", 0.0779, 0.8285, 0.4803], ["H", "2i", 0.0395, 0.8702, 0.3214], ["H", "2i", 0.162, 0.2295, 0.5962], ["H", "2i", 0.2454, 0.5554, 0.7389], ["H", "2i", 0.3133, 0.3417, 0.3571], ["H", "2i", 0.3007, 0.4874, 0.0739], ["H", "2i", 0.3289, 0.6467, 0.4362], ["H", "2i", 0.4302, 0.1318, 0.5438], ["H", "2i", 0.3918, 0.3375, 0.8178], ["H", "2i", 0.4526, 0.8416, 0.5741], ["Cu", "1a", 0, 0, 0], ["C", "2i", -0.0055, 0.7785, 0.393], ["C", "2i", 0.0275, 0.6097, 0.3591], ["C", "2i", 0.0927, 0.5291, 0.7021], ["C", "2i", 0.1651, 0.7009, 0.0517], ["C", "2i", 0.1968, 0.4097, 0.345], ["C", "2i", 0.3164, 0.6224, 0.0902], ["C", "2i", 0.3126, 0.0033, 0.7552], ["C", "2i", 0.3493, 0.9631, 0.1269], ["C", "2i", 0.3553, 0.1505, 0.1293], ["C", "2i", 0.4873, 0.7202, 0.1515], ["C", "2i", 0.5048, 0.8933, 0.1728], ["O", "2i", 0.158, 0.9594, 0.811], ["O", "2i", 0.2061, 0.1911, 0.0707], ["O", "2i", 0.3245, 0.9767, 0.6412], ["O", "2i", 0.4879, 0.2194, 0.4865], ["O", "2i", 0.4981, 0.2508, 0.183]], "relaxed_in": "r²SCAN+rVV10", "starting_structure": "a measured one from the Crystallography Open Database"}, "values": {"electron_mass_mₑ": 48, "electron_masses_by_direction_mₑ": {"along b": 16, "at 4° from the normal to the bc plane": "over 50", "normal to the ab plane": "over 50"}, "electron_density_of_states_mass_mₑ": 11, "effective_density_of_conduction_states_at_300_K_per_cm3": 8.8e+20, "conduction_bottom_at": "zone-boundary point k = (0, 0.5, 0)", "distance_to_the_next_conduction_band_of_its_spin_eV": 0.58, "distance_to_the_conduction_bottom_of_the_other_spin_eV": 0.58, "hole_mass_mₑ": 37, "hole_masses_by_direction_mₑ": {"at 7° from b": 16, "at 8° from the normal to the bc plane": "over 50", "normal to the ab plane": "over 50"}, "hole_density_of_states_mass_mₑ": 7.9, "effective_density_of_valence_states_at_300_K_per_cm3": 5.6e+20, "valence_top_at": "zone-boundary point k = (0.5, 0, 0)", "distance_to_the_next_valence_band_of_its_spin_eV": 0.53, "distance_to_the_valence_top_of_the_other_spin_eV": 0.13}, "ground_state": {"method": "r²SCAN+rVV10", "program": "dft", "energy_above_hull_meV_per_atom": 180, "magnetic_order": "ferromagnetic", "kind_of_order_is_decided_in_this_method": false}, "notes_on_the_results": {"notes": ["Electrons, whose edge lies at the zone-boundary point k = (0, 0.5, 0): 16.2 mₑ along b, 1300 at 4° from the normal to the bc plane and 64000 normal to the ab plane, with a harmonic mean of 48.0. Their density-of-states mass, that of one band with both spins which would hold as many carriers as all their valleys do, is 10.7 mₑ. At the edge's own wavevector, the next band of its spin lies 0.61 eV higher. Among the states within 0.1 eV of the edge, that vertical distance falls to about 0.58 eV. The other spin's edge lies about 0.58 eV higher.", "Holes, whose edge lies at the zone-boundary point k = (0.5, 0, 0): 16.0 mₑ at 7° from b, 57 at 8° from the normal to the bc plane and 5500 normal to the ab plane, with a harmonic mean of 37.3. Their density-of-states mass, that of one band with both spins which would hold as many carriers as all their valleys do, is 7.93 mₑ. At the edge's own wavevector, the next band of its spin lies 0.63 eV lower. Among the states within 0.1 eV of the edge, that vertical distance falls to about 0.53 eV. The other spin's edge lies about 0.13 eV lower.", "HSE06 puts the conduction bottom near k = (0.33, 0.42, −0.5), so the electrons' masses may differ from these.", "HSE06 puts the valence top at zone-boundary point k = (0.5, 0, −0.5), so the holes' masses may differ from these.", "The gap of these bands, 1.90 eV, is well under HSE06's, 4.10, but HSE06 can overstate the gaps of such compounds, so either may be the nearer.", "The remaining notes are on the crystal's structure and ground state.", "The magnetic order is undecided, since the lowest states are too close to rank with confidence."]}, "run_times": {"this_property": ["r²SCAN+rVV10 single point with band energies, 5 runs (63 atoms, 72 k-points, spin-polarised): from 50 s (bands at 1 k-point) to 2.8 min (bands at 320 k-points) on 16 vCPUs (AMD EPYC), summing to 8.0 min.", "BoltzTraP2, band interpolation and Boltzmann transport (63 atoms, 3 bands, 66 irreducible k-points): 4 s on 4 vCPUs (Intel Xeon).", "Together these used 2.1 vCPU-hours."]}}